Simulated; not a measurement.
{"formula": "Ba6Bi4O", "space_group": "P4/mnc", "property": "electric field gradients and quadrupole couplings", "method": {"name": "r²SCAN+rVV10", "program": "dft", "known_error": "In our tests on 74 crystals, none a known magnet or with a U, 83 quadrupole couplings lay typically 10% from the measured ones, but small ones can be far off, and in four salts with nearly degenerate d orbitals Fe's Mössbauer splittings were mostly 1.6 to 3 times too large."}, "notes": ["The gradients are for atoms at rest. Vzz is the tensor's principal value of largest size. A coupling is the size of eQVzz/h, for the isotope's tabulated quadrupole moment Q (Stone, IAEA, INDC(NDS)-0833, 2021, and for Bi arXiv:2503.19488). A site's number counts its element's sites in the structure's order. The gradients are calculated with harder PAW data than usual, which can change the gradients at elements other than Bi by about a tenth.", "Spin–orbit coupling is left out, which can move the gradients at and beside Bi. In our tests it moved some heavy elements' by next to nothing, and Bi's in Bi₂Se₃ by over half.", "The gradients are those of the magnetic state, whose order, uneven filling of the orbitals or slight distortion can give a site a gradient or an asymmetry that the structure's symmetry forbids. Where it makes a site's atoms differ, the largest is given. An NQR line leaves out the hyperfine field of that order, which would split it.", "The remaining notes are on the crystal's structure and ground state.", "The ground state's band edges weren't searched for again with spin–orbit coupling, so its gap with that may be too wide. The ground state's two gaps alone don't show whether spin–orbit coupling has inverted the bands.", "Without spin–orbit coupling, the gap in r²SCAN+rVV10 of a compound of Pb, Bi or Po can be far wider than the real one, as it is in PbTe and Bi₂Te₃.", "With spin–orbit coupling a gap in r²SCAN+rVV10 is usually too narrow, unless the bands are inverted, so it needn't be nearer the real one than the gap without.", "r²SCAN+rVV10 can choose the wrong magnetic order, or give one to a crystal that really has none."], "values": {"sites": {"Ba1": {"Vzz_1e21_V_per_m2": 4.81, "asymmetry": 0.08, "isotope": "137Ba", "quadrupole_coupling_size_MHz": 27.5, "highest_NQR_line_MHz": 13.7}, "Ba2": {"Vzz_1e21_V_per_m2": 6.21, "asymmetry": 0.38, "isotope": "137Ba", "quadrupole_coupling_size_MHz": 35.4, "highest_NQR_line_MHz": 18.1}, "Bi": {"Vzz_1e21_V_per_m2": 59.2, "asymmetry": 0.58, "Vzz_axis": "at right angles to c (towards a neighbouring Bi)", "isotope": "209Bi", "quadrupole_coupling_size_MHz": 604, "highest_NQR_line_MHz": 97.9}, "O": {"Vzz_1e21_V_per_m2": -4.49, "asymmetry": 0.01, "isotope": "17O", "quadrupole_coupling_size_MHz": 2.78, "highest_NQR_line_MHz": 0.833}}}, "structure": {"cell": {"a": 9.24, "c": 10.032}, "sites": [["Ba", "4e", 0, 0, 0.2407], ["Ba", "8h", 0.1363, 0.3126, 0], ["Bi", "8g", 0.1352, 0.6352, 0.25], ["O", "2a", 0, 0, 0]], "relaxed_in": "r²SCAN+rVV10", "starting_structure": "a calculated one from the Alexandria database"}, "ground_state": {"method": "r²SCAN+rVV10", "program": "dft", "energy_above_hull_meV_per_atom": 102, "magnetic_order": "antiferromagnetic"}, "notes_on_the_results": {"notes": ["By Löwdin's projections, Bi's p orbital along the axis of Vzz holds 1.08 electrons, and the two across it 1.35 each on average. These counts move charge from anions to cations, so they compare only between sites with like neighbours, and to about 0.03 electron. In our tests such counts followed large changes of a gradient, but not always those of about 10%."]}, "run_times": {"this_property": ["r²SCAN+rVV10 single point with electric field gradients (44 atoms, 4×4×4 k-mesh, spin-polarised, 800 eV cutoff): 9.6 min on 32 vCPUs (Intel Xeon).", "r²SCAN+rVV10 single point (44 atoms, 4×4×4 k-mesh, spin-polarised): 6.7 min on 16 vCPUs (AMD EPYC).", "Together these used 6.9 vCPU-hours."]}}